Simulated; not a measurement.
{"material": "amorphous Ge₇Se₉₃", "family": "infrared chalcogenide glasses", "design": {"base": "Se", "second": "Ge", "second_percent": 7, "third": null, "third_percent": 0, "fourth": null, "fourth_percent": 0}, "nominal_atomic_percent": {"Ge": 7.0, "Se": 93.0}, "method": "A learned potential (a NEP) cooled 6 melts of about 100 atoms (starting temperature 1200 K) at 0.7 K/ps, under 0.3 GPa, and another, PET-MAD, annealed them. r²SCAN+rVV10 then relaxed each glass's atoms and volume at 0 K. The melts were cooled under a load, which was chosen to bring six trial glasses near their measured densities. So fast a quench leaves more disorder than a real glass has, and the composition may really crystallise or unmix. VASP then calculated the cells in r²SCAN+rVV10 at one k-point, without spin. A cell counts as relaxed if no force is over 0.15 eV/Å. A learned potential proposes how the ions follow a strain or a field, and directions in which it slides are pinned. That can leave one cell's modulus a fifth too high. The moduli are Voigt's averages, an upper bound. Neighbours are counted within 0.4 Å of the sum of their covalent radii but not across four-membered rings, and their means are over the atoms. The mean bond length averages each kind of bond's median. The formation energy is from the elements' crystals and molecules, whose runs had their own cutoff and k-meshes, with no correction. The electrons' responses are plain r²SCAN's. The spectrum is of independent electrons on a finer mesh, with the empty bands raised by HSE06's shift. Tauc's line is fitted where α is 100,000 to 400,000 per cm. The index is at 1550 nm, from that spectrum alone. The index leaves out the defects' absorption, below the Tauc gap or under 0.25 eV in r²SCAN. A nearly gapless cell's index can be a fifth from the others'.", "check_against_measurements": {"summary": "Against measurements on chalcogenide films and glasses, this method's mean error, and its root-mean-square error in a change, were: density 3% low and 4% (32 cases, and 1 with no value); Young's modulus 14% low and 20% (32 cases); index 7% high and 11% (18 cases); dielectric constant κ 4% high and 24% (8 cases, and 2 with no value); Tauc gap 22% low and 29% (27 cases). Over amorphous materials of all sorts, they were 1% high and 2% for 50 bond lengths, and 1% high and 13% for 53 coordination numbers. Between like materials the Tauc gap did no better than predicting no change. There were too few cases to judge dielectric constant κ. No formation energy or thermal conductivity was compared.", "properties": {"density": {"bar": "met", "least_change_taken_as_resolved": "10%"}, "Young's modulus": {"bar": "missed, with an error in a change of 20%, against a bar of 13% and 44% for predicting no change", "least_change_taken_as_resolved": "22%"}, "refractive index": {"bar": "missed, with an error in a change of 11%, against a bar of 3.5% and 22% for predicting no change", "least_change_taken_as_resolved": "13%"}, "mean bond length": {"bar": "missed, with an error in a change of 2.7% among films, against a bar of 2% and 22% for predicting no change", "least_change_taken_as_resolved": "4%"}, "mean coordination number": {"bar": "missed, with an error in a change of 13% (15% among films), against a bar of 10% and 69% for predicting no change", "least_change_taken_as_resolved": "17%"}}, "failed": {"Tauc gap, between like materials": "an error in a change of 29%, against a bar of 9% and 24% for predicting no change"}}, "remarks": ["Tauc's line is fitted to the cells' mean r²SCAN spectrum of independent electrons, raised by that much, where α is 100,000 to 400,000 cm⁻¹."], "density_g_per_cm3": {"mean": 4.181, "standard_error": 0.018, "cells": 6}, "youngs_modulus_gpa": {"mean": 11.911, "standard_error": 0.315, "cells": 6}, "refractive_index": {"mean": 2.561, "standard_error": 0.01, "cells": 4}, "static_dielectric_constant": {"mean": 7.906, "standard_error": 0.129, "cells": 4}, "tauc_gap_ev": {"mean": 1.629, "standard_error": 0.048, "cells": 4}, "mean_coordination": {"mean": 2.14, "standard_error": 0.0, "cells": 6}, "mean_bond_length_angstrom": {"mean": 2.364, "standard_error": 0.0, "cells": 6}, "formation_energy_ev_per_atom": {"mean": 0.029, "standard_error": 0.002, "cells": 6}, "reuss_lower_bound_on_youngs_modulus_gpa": 10.303, "neighbours": {"Ge": {"Se": {"number": 4.0, "median_distance_angstrom": 2.384}}, "Se": {"Ge": {"number": 0.301, "median_distance_angstrom": 2.384}, "Se": {"number": 1.699, "median_distance_angstrom": 2.357}}}, "spectrum": {"note": "Near and below the gap it includes the defect states that so fast a quench leaves.", "photon_energy_ev": [0.6, 1.1, 1.6, 2.1, 2.6, 3.1, 3.6, 4.1, 4.6], "epsilon_2": [0.0, 0.0, 0.0, 1.107, 4.017, 6.359, 7.711, 7.807, 6.72]}, "notes_on_the_results": {"remarks": ["HSE06's highest filled and lowest empty levels at Γ, which may be a defect's, lie 1.99, 1.88, 2.03, 2.03 eV apart in the cells. It puts the six levels on each side of the gap 0.64 eV further apart, on average, than r²SCAN does.", "The cells' own indices are 2.556, 2.575, 2.534, 2.577, and those cells' mean density is 4.158 g/cm³."]}, "run_times": ["melt and quench on a learned NEP in LAMMPS, and an anneal on PET-MAD-S 1.6, 6 runs (100 atoms): 936 to 1,429 s each on 4 vCPUs (AMD EPYC).", "r²SCAN+rVV10 relaxation in VASP, 6 runs (100 atoms): 506 to 984 s each on 16 vCPUs (AMD EPYC, Intel Xeon).", "r²SCAN response to a field in VASP, 4 runs (100 atoms): 1,114 to 1,847 s each on 16 vCPUs (AMD EPYC, Intel Xeon).", "r²SCAN+rVV10 force constants in VASP, 4 runs (100 atoms): 603 to 764 s each on 16 vCPUs (AMD EPYC).", "r²SCAN+rVV10 elastic constants in VASP, 6 runs (100 atoms): 727 to 1,320 s each on 16 vCPUs (AMD EPYC, Intel Xeon).", "HSE06 levels in VASP, 4 runs (100 atoms): 178 to 355 s each on 16 vCPUs (AMD EPYC).", "r²SCAN optical spectrum in VASP, 4 runs (100 atoms): 421 to 808 s each on 16 vCPUs (AMD EPYC)."]}